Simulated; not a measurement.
{"material": "KTa₀.₂₅Nb₀.₇₅O₃/PbTiO₃ on KTa₀.₂₅Nb₀.₇₅O₃(001)", "family": "junctions of perovskite oxides", "design": {"substrate": "KTa0.25Nb0.75O3", "face": "001", "first": "KTa0.25Nb0.75O3", "second": "PbTiO3"}, "junction": "KTa₀.₂₅Nb₀.₇₅O₃/PbTiO₃ on KTa₀.₂₅Nb₀.₇₅O₃(001)", "structure": "perovskite", "substrate": "KTa₀.₂₅Nb₀.₇₅O₃", "face": "(001)", "method": {"program": "dft", "version": "0.2.0 for most permittivities and relaxations of superlattices", "settings": "PAW at 520 eV. Each layer is relaxed in r²SCAN as a strained bulk crystal. Its band edges are those of a dielectric-dependent hybrid, which is PBE0 with its share of exact exchange set once to the inverse of the layer's electronic permittivity in r²SCAN. r²SCAN adds the shifts from a finer k-mesh and from spin–orbit coupling. The potentials at the atoms of an r²SCAN superlattice line up the two layers, whose middles are held while the interfaces relax, and the barriers are the mean of its two interfaces'."}, "check_against_measurements": {"summary": "The barrier for holes was compared with five measured junctions (Schafranek et al., 2011; Treske et al., 2015; Baniecki et al., 2017; Kim et al., 2019; Hoffmann et al., 2026), which are too few for a verdict. Two of the five are photoemission values that their authors think 0.3 and 0.4 eV too small, and two more junctions were left out since laboratories disagree. Its mean error was 0.58 eV in a value, more than the measured values' mean size of 0.34 eV, and 0.43 eV in a change between two junctions, which beats predicting no change (0.73 eV) only through one of the five. Two barriers calculated as 1.1 eV were measured as 0.16 and 0.30 eV, and one calculated as −0.54 eV as 0.15 eV. HSE06, which hadn't been chosen beforehand, did better on the same five, with 0.37 eV in a value and 0.16 eV in a change. The barrier for electrons did worse than predicting no change, with a mean error of 1.2 eV on six junctions, whose values were derived from valence offsets and gaps, or from tunnelling fits that their authors call underestimates (Kim et al., 2017 and 2019; Cho et al., 2021). Alloys and the gaps are unchecked.", "properties": {"barrier for holes": {"bar": "missed, with too few cases, an error in a change of 0.43 eV, against a bar of 0.35 and 0.73 for predicting no change, and an error in a value of 0.58 eV, against a bar of 0.17", "least_change_taken_as_resolved": "0.75 eV"}}, "failed": {"barrier for electrons": "an error in a change of 0.83 eV, against a bar of 0.13 and 0.27 for predicting no change"}}, "warnings": "An alloy is one small ordered cell, the interfaces are undoped, and the atoms don't vibrate. Whether a layer could be grown, or would relax its strain, separate or take another structure, is untested. Each bulk layer keeps a centre of inversion, so a ferroelectric is calculated unpolarised. The superlattice's free planes can polarise. In five junctions with a titanate, barring their moves in the plane changed the r²SCAN line-up by up to 0.05 eV. Relaxed in the DFT code's r²SCAN, eleven alloys' lattice constants lay from 0.1% below to 0.8% above the interpolated ones, so an alloy's strains can be out by that much. Two B cations in equal amounts are in rock-salt order, whose gap may be far from a random alloy's. The layers share an AO plane at one interface and a BO₂ plane at the other, and the barriers are the mean of the two. Those planes leave no charge even where the cations' valences differ, so any electron gas is left out.", "definitions": "The barrier for electrons is the second layer's conduction edge less the first's, and that for holes is the first's valence edge less the second's. Of the four methods, the last is the result, and the only one that the check against measurements speaks of. The substrate only sets the lattice in the plane. Strain is positive under tension, against a lattice that in an alloy is interpolated linearly between calculated ones.", "barriers_from_the_first_layer_into_the_second_eV": {"r²SCAN": {"electrons": 0.401, "holes": -0.638}, "HSE06": {"electrons": 0.637, "holes": -0.944}, "dielectric-dependent hybrid": {"electrons": 0.41, "holes": -1.065}, "that hybrid with spin–orbit coupling": {"electrons": 0.395, "holes": -1.054}}, "calculated_alignment": "staggered (type II)", "layers": [{"material": "KTa₀.₂₅Nb₀.₇₅O₃", "is_an_ordered_model_of_an_alloy": true, "strains_along_the_cell_vectors_in_the_plane_percent": [0.0, 0.0], "principal_strains_in_the_plane_percent": [0.0, 0.0], "strain_along_the_growth_percent": 0.01, "mean_bonds_A": {"Ta–O": 1.996, "Nb–O": 1.998}, "mean_B_O_B_angles_degrees": {"in the plane": 180.0, "across the plane": 180.0}, "electronic_permittivity_r2scan": 5.52, "share_of_exact_exchange": 0.181, "orbitals_of_the_edges_r2scan": {"valence": {"O 2p": 1.0}, "conduction": {"Ta 5d": 0.015, "Nb 4d": 0.985}}, "gap_eV": {"r²SCAN": 1.993, "HSE06": 2.881, "dielectric-dependent hybrid": 3.043, "that hybrid with spin–orbit coupling": 3.019}, "structure_before_relaxing_A": {"symbols": ["O", "O", "O", "O", "O", "O", "O", "O", "O", "O", "O", "O", "Ta", "Nb", "Nb", "Nb", "K", "K", "K", "K"], "cell": [[5.649, 0.0, 0.0], [0.0, 5.649, 0.0], [0.0, 0.0, 7.989]], "positions": [[1.271025, 1.553475, -0.199722], [4.095525, 1.271025, 0.199722], [1.553475, 4.377975, -0.199722], [4.377975, 4.095525, 0.199722], [0.282454, 0.0, 1.99725], [2.542046, 2.8245, 1.99725], [1.271025, 1.553475, 4.194222], [4.095525, 1.271025, 3.794778], [1.553475, 4.377975, 4.194222], [4.377975, 4.095525, 3.794778], [-0.282454, 0.0, 5.99175], [3.106954, 2.8245, 5.99175], [0.0, 0.0, 0.0], [2.8245, 2.8245, 0.0], [0.0, 0.0, 3.9945], [2.8245, 2.8245, 3.9945], [2.8245, 0.0, 1.99725], [0.0, 2.8245, 1.99725], [2.8245, 0.0, 5.99175], [0.0, 2.8245, 5.99175]]}, "structure_after_relaxing_A": {"symbols": ["O", "O", "O", "O", "O", "O", "O", "O", "O", "O", "O", "O", "Ta", "Nb", "Nb", "Nb", "K", "K", "K", "K"], "cell": [[5.649, 0.0, 0.0], [0.0, 5.649, 0.0], [1.2e-05, -1e-05, 7.989655]], "positions": [[1.411068, 1.411091, 7.989617], [4.237901, 1.411053, 4.5e-05], [1.411111, 4.237938, 7.98961], [4.237943, 4.2379, 3.8e-05], [0.0001, -1.1e-05, 1.995743], [2.8244, 2.824479, 1.997378], [1.412139, 1.412164, 3.994866], [4.236888, 1.412089, 3.99478], [1.412124, 4.236901, 3.994875], [4.236873, 4.236826, 3.994789], [5.648912, 1e-06, 5.993912], [2.824612, 2.824512, 5.992277], [0.0, 0.0, -0.0], [2.8245, 2.8245, -0.0], [6e-06, -5e-06, 3.994828], [2.824506, 2.824495, 3.994828], [2.824536, -2.1e-05, 2.000396], [-2.4e-05, 2.824503, 2.000388], [2.824476, 1.1e-05, 5.989259], [3.6e-05, 2.824488, 5.989267]]}}, {"material": "PbTiO₃", "is_an_ordered_model_of_an_alloy": false, "strains_along_the_cell_vectors_in_the_plane_percent": [1.53, 1.53], "principal_strains_in_the_plane_percent": [1.53, 1.53], "strain_along_the_growth_percent": -1.3, "mean_bonds_A": {"Ti–O": 1.983}, "mean_B_O_B_angles_degrees": {"in the plane": 173.4, "across the plane": 171.2}, "electronic_permittivity_r2scan": 7.62, "share_of_exact_exchange": 0.131, "orbitals_of_the_edges_r2scan": {"valence": {"O 2p": 0.74, "Pb 6s": 0.259}, "conduction": {"Ti 3d": 0.997}}, "gap_eV": {"r²SCAN": 1.756, "HSE06": 2.574, "dielectric-dependent hybrid": 2.388, "that hybrid with spin–orbit coupling": 2.36}, "structure_before_relaxing_A": {"symbols": ["O", "O", "O", "O", "O", "O", "O", "O", "O", "O", "O", "O", "Ti", "Ti", "Ti", "Ti", "Pb", "Pb", "Pb", "Pb"], "cell": [[5.649, 0.0, 0.0], [0.0, 5.649, 0.0], [0.0, 0.0, 7.797742]], "positions": [[1.271025, 1.553475, -0.194936], [4.095525, 1.271025, 0.194936], [1.553475, 4.377975, -0.194936], [4.377975, 4.095525, 0.194936], [0.282461, 0.0, 1.949436], [2.542039, 2.8245, 1.949436], [1.271025, 1.553475, 4.093807], [4.095525, 1.271025, 3.703935], [1.553475, 4.377975, 4.093807], [4.377975, 4.095525, 3.703935], [-0.282461, 0.0, 5.848307], [3.106961, 2.8245, 5.848307], [0.0, 0.0, 0.0], [2.8245, 2.8245, 0.0], [0.0, 0.0, 3.898871], [2.8245, 2.8245, 3.898871], [2.8245, 0.0, 1.949436], [0.0, 2.8245, 1.949436], [2.8245, 0.0, 5.848307], [0.0, 2.8245, 5.848307]]}, "structure_after_relaxing_A": {"symbols": ["O", "O", "O", "O", "O", "O", "O", "O", "O", "O", "O", "O", "Ti", "Ti", "Ti", "Ti", "Pb", "Pb", "Pb", "Pb"], "cell": [[5.649, 0.0, 0.0], [0.0, 5.649, 0.0], [0.0, 0.0, 7.766584]], "positions": [[1.408932, 1.415594, 7.651826], [4.233432, 1.408906, 0.114759], [1.415568, 4.240094, 7.651826], [4.240068, 4.233406, 0.114759], [0.149942, 0.001552, 1.941646], [2.674558, 2.826052, 1.941646], [1.408932, 1.415594, 3.998051], [4.233432, 1.408906, 3.768533], [1.415568, 4.240094, 3.998051], [4.240068, 4.233406, 3.768533], [5.499058, -0.001552, 5.824938], [2.974442, 2.822948, 5.824938], [0.0, -0.0, 0.0], [2.8245, 2.8245, 0.0], [0.0, -0.0, 3.883292], [2.8245, 2.8245, 3.883292], [2.846074, -0.003285, 1.941646], [-0.021574, 2.821215, 1.941646], [2.802926, 0.003285, 5.824938], [0.021574, 2.827785, 5.824938]]}}], "superlattice": {"thicknesses_A": {"KTa₀.₂₅Nb₀.₇₅O₃": 22.0, "PbTiO₃": 25.2}, "atoms_held": [1, 3, 6, 8, 11, 14, 17, 20, 23, 26, 29, 31, 34, 36, 39, 42, 45, 48, 51, 53, 56, 59, 63, 66, 70, 73, 76, 79, 82, 85, 89, 92, 95, 98, 102, 105, 108, 111, 115, 118], "structure_before_relaxing_A": {"symbols": ["O", "O", "O", "O", "O", "O", "O", "O", "O", "O", "O", "O", "O", "O", "O", "O", "O", "O", "O", "O", "O", "O", "O", "O", "O", "O", "O", "O", "O", "O", "O", "O", "O", "Ta", "Ta", "Ta", "Nb", "Nb", "Nb", "Nb", "Nb", "Nb", "Nb", "Nb", "K", "K", "K", "K", "K", "K", "K", "K", "K", "K", "K", "O", "O", "O", "O", "O", "O", "O", "O", "O", "O", "O", "O", "O", "O", "O", "O", "O", "O", "O", "O", "O", "O", "O", "O", "O", "O", "O", "O", "O", "O", "O", "O", "O", "O", "O", "O", "O", "O", "O", "Ti", "Ti", "Ti", "Ti", "Ti", "Ti", "Ti", "Ti", "Ti", "Ti", "Ti", "Ti", "Ti", "Pb", "Pb", "Pb", "Pb", "Pb", "Pb", "Pb", "Pb", "Pb", "Pb", "Pb", "Pb", "Pb"], "cell": [[5.649, 0.0, 0.0], [0.0, 5.649, 0.0], [3.3e-05, -2.8e-05, 47.212949]], "positions": [[1.411089, 1.411073, 47.212911], [1.411068, 1.411091, 7.989617], [1.41108, 1.411081, 15.979272], [4.237913, 1.411043, 7.9897], [4.237925, 1.411033, 15.979355], [1.411132, 4.23792, 47.212904], [1.411111, 4.237938, 7.98961], [1.411123, 4.237928, 15.979265], [4.237955, 4.23789, 7.989693], [4.237967, 4.23788, 15.979348], [0.0001, 5.648989, 1.995743], [0.000112, 5.648979, 9.985398], [0.000124, 5.648969, 17.975053], [2.8244, 2.824479, 1.997378], [2.824412, 2.824469, 9.987033], [2.824424, 2.824459, 17.976688], [1.412139, 1.412164, 3.994866], [1.412151, 1.412154, 11.984521], [1.412163, 1.412144, 19.974176], [4.236888, 1.412089, 3.99478], [4.2369, 1.412079, 11.984435], [4.236912, 1.412069, 19.97409], [1.412124, 4.236901, 3.994875], [1.412136, 4.236891, 11.98453], [1.412148, 4.236881, 19.974185], [4.236873, 4.236826, 3.994789], [4.236885, 4.236816, 11.984444], [4.236897, 4.236806, 19.974099], [5.648912, 1e-06, 5.993912], [5.648924, 5.648991, 13.983567], [2.824612, 2.824512, 5.992277], [2.824624, 2.824502, 13.981932], [2.824636, 2.824492, 21.971587], [0.0, -0.0, -0.0], [1.2e-05, 5.64899, 7.989655], [2.4e-05, 5.64898, 15.97931], [2.824512, 2.82449, 7.989655], [2.824524, 2.82448, 15.97931], [6e-06, 5.648995, 3.994828], [1.8e-05, 5.648985, 11.984483], [3e-05, 5.648975, 19.974138], [2.824506, 2.824495, 3.994828], [2.824518, 2.824485, 11.984483], [2.82453, 2.824475, 19.974138], [2.824536, 5.648979, 2.000396], [2.824548, 5.648969, 9.990051], [2.82456, 5.648959, 17.979706], [5.648976, 2.824503, 2.000388], [5.648988, 2.824493, 9.990043], [5.649, 2.824483, 17.979698], [2.824476, 1.1e-05, 5.989259], [2.824488, 1e-06, 13.978914], [3.6e-05, 2.824488, 5.989267], [4.8e-05, 2.824478, 13.978922], [6e-05, 2.824468, 21.968577], [1.408965, 1.415567, 23.798439], [1.408965, 1.415567, 31.565023], [1.408965, 1.415567, 39.331607], [4.233465, 1.408879, 24.027956], [4.233465, 1.408879, 31.79454], [4.233465, 1.408879, 39.561124], [4.233432, 1.408906, 0.114759], [1.415601, 4.240067, 23.798439], [1.415601, 4.240067, 31.565023], [1.415601, 4.240067, 39.331607], [4.240101, 4.233378, 24.027956], [4.240101, 4.233379, 31.79454], [4.240101, 4.233378, 39.561124], [4.240068, 4.233406, 0.114759], [0.149975, 0.001524, 25.854843], [0.149975, 0.001524, 33.621427], [0.149975, 0.001524, 41.388011], [2.674591, 2.826025, 25.854843], [2.674591, 2.826025, 33.621427], [2.674591, 2.826025, 41.388011], [1.408965, 1.415567, 27.911248], [1.408965, 1.415567, 35.677832], [1.408965, 1.415567, 43.444416], [4.233465, 1.408879, 27.68173], [4.233465, 1.408879, 35.448314], [4.233465, 1.408879, 43.214898], [1.415601, 4.240067, 27.911248], [1.415601, 4.240067, 35.677832], [1.415601, 4.240067, 43.444416], [4.240101, 4.233378, 27.68173], [4.240101, 4.233378, 35.448314], [4.240101, 4.233378, 43.214898], [5.499091, 5.64742, 21.971551], [5.499091, 5.64742, 29.738135], [5.499091, 5.64742, 37.504719], [5.499091, 5.647421, 45.271303], [2.974475, 2.822921, 29.738135], [2.974475, 2.82292, 37.504719], [2.974475, 2.82292, 45.271303], [3.3e-05, 5.648972, 23.913197], [3.3e-05, 5.648972, 31.679781], [3.3e-05, 5.648972, 39.446365], [2.824533, 2.824473, 23.913197], [2.824533, 2.824473, 31.679781], [2.824533, 2.824472, 39.446365], [2.8245, 2.8245, -0.0], [3.3e-05, 5.648972, 27.796489], [3.3e-05, 5.648972, 35.563073], [3.3e-05, 5.648972, 43.329657], [2.824533, 2.824472, 27.796489], [2.824533, 2.824472, 35.563073], [2.824533, 2.824473, 43.329657], [2.846107, 5.645687, 25.854843], [2.846107, 5.645688, 33.621427], [2.846107, 5.645688, 41.388011], [5.627459, 2.821188, 25.854843], [5.627459, 2.821188, 33.621427], [5.627459, 2.821188, 41.388011], [2.802959, 0.003257, 21.971551], [2.802959, 0.003257, 29.738135], [2.802959, 0.003257, 37.504719], [2.802959, 0.003257, 45.271303], [0.021607, 2.827758, 29.738135], [0.021607, 2.827758, 37.504719], [0.021607, 2.827758, 45.271303]]}, "structure_after_relaxing_A": {"symbols": ["O", "O", "O", "O", "O", "O", "O", "O", "O", "O", "O", "O", "O", "O", "O", "O", "O", "O", "O", "O", "O", "O", "O", "O", "O", "O", "O", "O", "O", "O", "O", "O", "O", "Ta", "Ta", "Ta", "Nb", "Nb", "Nb", "Nb", "Nb", "Nb", "Nb", "Nb", "K", "K", "K", "K", "K", "K", "K", "K", "K", "K", "K", "O", "O", "O", "O", "O", "O", "O", "O", "O", "O", "O", "O", "O", "O", "O", "O", "O", "O", "O", "O", "O", "O", "O", "O", "O", "O", "O", "O", "O", "O", "O", "O", "O", "O", "O", "O", "O", "O", "O", "Ti", "Ti", "Ti", "Ti", "Ti", "Ti", "Ti", "Ti", "Ti", "Ti", "Ti", "Ti", "Ti", "Pb", "Pb", "Pb", "Pb", "Pb", "Pb", "Pb", "Pb", "Pb", "Pb", "Pb", "Pb", "Pb"], "cell": [[5.649, 0.0, 0.0], [0.0, 5.649, 0.0], [3.3e-05, -2.8e-05, 47.212949]], "positions": [[1.468972, 1.407028, 47.210815], [1.411068, 1.411091, 7.989617], [1.437618, 1.406616, 15.971253], [4.237913, 1.411043, 7.9897], [4.264656, 1.412288, 15.976063], [1.468383, 4.232871, 0.000986], [1.411111, 4.237938, 7.98961], [1.437873, 4.238095, 15.972813], [4.237955, 4.23789, 7.989693], [4.264037, 4.233062, 15.973965], [0.039922, -0.002105, 2.023996], [0.000112, 5.648979, 9.985398], [0.00365, 5.642286, 17.962959], [2.832904, 2.823288, 2.015323], [2.824412, 2.824469, 9.987033], [2.817331, 2.818134, 17.965676], [1.440492, 1.411484, 4.013895], [1.412151, 1.412154, 11.984521], [1.378407, 1.406641, 19.95955], [4.270358, 1.406271, 4.006244], [4.2369, 1.412079, 11.984435], [4.185893, 1.382816, 19.953826], [1.440574, 4.236506, 4.013968], [1.412136, 4.236891, 11.98453], [1.387298, 4.225023, 19.968066], [4.270188, 4.240563, 4.005646], [4.236885, 4.236816, 11.984444], [4.208314, 4.226596, 19.948502], [0.012061, -0.000499, 6.002906], [5.648924, 5.648991, 13.983567], [2.840187, 2.824048, 6.002197], [2.824624, 2.824502, 13.981932], [2.83511, 2.732598, 21.933242], [5.554146, 0.000994, 0.085009], [1.2e-05, 5.64899, 7.989655], [5.576929, 0.000659, 15.974534], [2.824512, 2.82449, 7.989655], [2.749131, 2.825544, 15.972127], [5.525132, -0.001553, 4.034865], [1.8e-05, 5.648985, 11.984483], [0.118979, 0.017139, 19.962823], [2.69541, 2.8233, 3.982638], [2.824518, 2.824485, 11.984483], [2.930657, 2.857925, 19.958409], [2.778661, -0.000105, 2.011146], [2.824548, 5.648969, 9.990051], [2.836887, 0.007292, 17.958387], [5.587374, 2.823571, 2.013135], [5.648988, 2.824493, 9.990043], [0.00472, 2.825026, 17.960802], [2.795768, -0.000987, 6.007557], [2.824488, 1e-06, 13.978914], [5.621045, 2.823484, 6.00738], [4.8e-05, 2.824478, 13.978922], [0.035459, 2.864982, 21.988225], [1.416513, 1.333503, 23.873911], [1.408965, 1.415567, 31.565023], [1.493228, 1.402328, 39.372236], [4.202926, 1.300777, 23.924435], [4.233465, 1.408879, 31.79454], [4.313431, 1.41384, 39.507495], [4.288108, 1.414648, 0.009882], [1.41669, 4.20068, 23.898401], [1.415601, 4.240067, 31.565023], [1.487287, 4.236006, 39.366971], [4.210459, 4.179109, 23.935677], [4.240101, 4.233379, 31.79454], [4.312875, 4.227998, 39.512102], [4.288926, 4.225787, 0.003793], [0.031537, 5.54322, 25.848514], [0.149975, 0.001524, 33.621427], [0.161435, 5.64295, 41.396921], [2.751901, 2.707436, 25.846075], [2.674591, 2.826025, 33.621427], [2.90817, 2.811407, 41.393559], [1.412206, 1.333024, 27.872903], [1.408965, 1.415567, 35.677832], [1.511283, 1.386119, 43.353928], [4.223453, 1.33848, 27.738943], [4.233465, 1.408879, 35.448314], [4.330964, 1.412422, 43.324065], [1.394313, 4.147978, 27.852685], [1.415601, 4.240067, 35.677832], [1.503721, 4.250912, 43.356151], [4.242186, 4.161881, 27.737104], [4.240101, 4.233378, 35.448314], [4.330247, 4.221731, 43.32415], [5.56155, 5.640047, 21.922479], [5.526955, 5.563234, 29.737128], [5.499091, 5.64742, 37.504719], [0.115652, 5.644473, 45.28065], [2.937352, 2.742258, 29.73652], [2.974475, 2.82292, 37.504719], [2.949175, 2.809461, 45.288811], [0.062126, 0.130186, 23.906569], [3.3e-05, 5.648972, 31.679781], [5.502966, 0.00334, 39.442329], [2.828263, 3.002549, 23.907598], [2.824533, 2.824473, 31.679781], [2.704949, 2.830642, 39.441968], [2.681911, 2.829472, 0.089758], [0.003364, 0.160942, 27.799881], [3.3e-05, 5.648972, 35.563073], [5.507255, 0.001192, 43.318507], [2.847742, 2.98412, 27.794872], [2.824533, 2.824472, 35.563073], [2.660864, 2.833464, 43.363489], [2.894003, 0.274949, 25.848344], [2.846107, 5.645688, 33.621427], [2.568959, 0.030672, 41.394956], [0.047313, 3.104238, 25.836491], [5.627459, 2.821188, 33.621427], [5.362741, 2.837985, 41.391134], [2.98328, 0.191995, 22.116698], [2.823017, 0.203126, 29.745016], [2.802959, 0.003257, 37.504719], [2.592858, 0.028223, 45.268817], [0.031239, 3.024, 29.740285], [0.021607, 2.827758, 37.504719], [5.36641, 2.832829, 45.282197]]}}, "run_times": ["r²SCAN relaxation of a strained layer in the DFT code, 4 runs (20 atoms): 31 to 48 s each on 16 vCPUs (AMD EPYC, Intel Xeon).", "r²SCAN bands and permittivity of a strained layer in the DFT code, 2 runs (20 atoms): 63 to 129 s each on 16 vCPUs (AMD EPYC, Intel Xeon).", "r²SCAN, HSE06, dielectric-dependent hybrid and spin–orbit levels of a strained layer in the DFT code, 2 runs (20 atoms): 105 s each on 16 vCPUs (AMD EPYC).", "r²SCAN relaxation of the superlattice (120 atoms): 497 s on 16 vCPUs (AMD EPYC).", "r²SCAN relaxation of the superlattice (120 atoms): 211 s on 16 vCPUs (AMD EPYC)."]}